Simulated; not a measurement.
{"formula": "Ca6Ag16P", "space_group": "Im-3m", "property": "optical response and colour of a metal", "method": {"name": "r²SCAN", "program": "dft", "known_error": "In our tests on 21 metals, its reflectance near 633 nm missed the measured one by 4 percentage points in the median, but by 19 to 28 in copper, TiN and AuAl₂, and in an earlier test by 38 in VN."}, "notes": ["The spectrum is that of independent particles, without local fields or spin–orbit coupling. The free electrons' damping isn't calculated, but taken as 0.1 eV. The transitions between bands are smeared by 0.1 eV, and their lifetimes, which would smooth peaks and dips, are left out.", "A reflectance is a flat surface's at normal incidence, and the colour is that of its mirror reflection in daylight. They and ε are means over polarisations. The film is free-standing and has that mean ε, and the sunlight is AM1.5G. The sphere is far smaller than the wavelength, and a value for a range is a mean over photon energy.", "r²SCAN puts the filled d bands of Ag too high, so any transitions from them begin too low, in a true metal by some tenths of an eV.", "The lowest plasmon is taken as the first energy at which ε₁ rises through zero with an ε₂ under 2, or under 5 if that zero is sharp. The strongest peak of energy loss can lie far higher. Over 8 eV ε₁ often grazes zero, so the plasmon can be many eV wide, and another zero could have counted. Its energy hasn't been tested against measurement."], "structure": {"cell": {"a": 9.953}, "sites": [["Ca", "12e", 0.2817, 0, 0], ["Ag", "8c", 0.25, 0.25, 0.25], ["Ag", "24h", 0, 0.3404, 0.3404], ["P", "2a", 0, 0, 0]], "relaxed_in": "r²SCAN", "starting_structure": "a guess, made by putting other elements into another crystal's structure, and relaxing or resizing it with learned potentials"}, "values": {"unscreened_plasma_energy_of_free_electrons_eV": 3.11, "lowest_plasmon_eV": 8.86, "interband_onset_eV": null, "reflectance_percent": {"450 nm": 60, "550 nm": 67, "633 nm": 73, "650 nm": 74}, "permittivity_at_633_nm": {"ε1": -12, "ε2": 9.8}, "interband_ε2": {"0.5 eV": 91, "0.75 eV": 50, "1 eV": 39, "1.25 eV": 32, "1.5 eV": 21, "2 eV": 9.2, "3 eV": 4.2, "5 eV": 3.7}, "plasmonic_quality_−ε1/ε2_at_633_nm": 1.3, "colour_CIELAB": {"L*": 86, "a*": 3, "b*": 6, "C*": 7}, "sunlight_absorbed_by_an_opaque_piece_percent": 30, "daylight_through_a_10_nm_film_percent": 42, "absorption_of_a_small_sphere_in_water_um2_per_um3": {"400 to 700 nm": 36, "700 to 1350 nm": 4.2}, "mean_interband_ε2_from_800_to_2500_nm": 42}, "ground_state": {"method": "r²SCAN", "program": "dft", "energy_above_hull_meV_per_atom": 0, "magnetic_order": "none"}, "notes_on_the_results": {"notes": ["The mean ε₁ first rises through zero at 3.99 eV, but with an ε₂ of 3.4 that is too damped to count as a plasmon. With such a loss a zero counts only if its width is under a fifth of its energy, and this one's width is 2.41 eV. The lowest zero that is sharp, or has little loss, is the plasmon at 8.86 eV.", "Up to 8 eV, the mean ε₂ of the transitions between bands has a local peak of 4.2 at 4.4 eV. It is already over 1 at 0.3 eV, the lowest energy that is looked at, so no onset is given. A clear window, in which it stays under 1 just above the plasmon, is looked for only where the plasmon lies under 5 eV.", "Between 0.5 and 5 eV, a small sphere of it in water absorbs with its most prominent peak at 3.23 eV, where its cross-section for each volume is 97 μm² per μm³ and ε is −2.7 + 3.4i. The sphere's plasmon needs ε₁ near −3.5 and a small ε₂."]}, "run_times": {"this_property": ["r²SCAN single point with independent-particle optics (23 atoms, 5×5×5 k-mesh, 355 bands, k·p interpolation between the k-points): 4.4 min on 4 vCPUs (Intel Xeon)."]}}